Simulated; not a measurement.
{"formula": "Bi2Te3", "space_group": "R-3m", "property": "a dopant's or impurity's charge states, levels and formation energy", "of": {"defect": "C on Te's site", "site": ["Te", "6c", 0, 0, 0.2137]}, "series": ["Guests on Te's site in Bi2Te3 (R-3m)", "C on Te's site in different crystals"], "results": {"r²SCAN+rVV10": {"method": {"name": "r²SCAN+rVV10 supercell at one k-point, searched from several starting structures in PBEsol, corrected for its size, and set against HSE06's band edges, with the energies of the states that are stable or nearly so from a larger supercell of 95 atoms at four k-points", "program": "VASP 6.6.1 for the supercells and the alignment of the band edges, and our DFT code for the host's permittivities, gap in HSE06 and competing phases, with our own scripts for the search, the relaxations and the size correction", "known_error": "As it's run here, against 16 measured levels of s and p elements on a site (12 in Si or Ge), this method was 0.09 eV off on average, or 7% of the gap (34% at worst), where guessing mid-gap is 31% off. That passed our mark. It gave no value for 2 more. For impurities of all sorts it missed our pass mark in Ge, since it lacked over a fifth of the levels and it often mistook the change from one guest to another: 29 levels were 24% of the gap off on average, and mostly too high. The tests of the method as it's run here weren't blind: the calculation, and our rules for which values count, were refined after results on those cases had been seen, though nothing was fitted to them. Formation energies were checked only for 8 interstitial 3d metals in Si, and were 0.43 eV (16%) from measured ones on average, and mostly too low.", "formation_energies": "They are VASP's, all raised by 0.02 eV, which is our DFT code's difference from it on single points at a charge of −1, each with its own elements. That is because VASP's PAW files here are lighter."}, "values": {"host_band_gap_in_HSE06_eV": 0.84, "stable_charges": null, "transition_levels": [{"charges": "0/-1", "above_valence_band_eV": null, "below_conduction_band_eV": null}, {"charges": "-1/-2", "above_valence_band_eV": 0.43, "below_conduction_band_eV": 0.41}], "formation_energy_with_fermi_level_at_valence_band_top_eV": {"0": null, "-1": 4.89, "-2": 5.33}, "formation_energy_with_fermi_level_in_mid_gap_eV": 4.47, "growth_for_these_energies": {"favours_the_defect": "most", "chemical_potentials_from_elements_at_0_K_eV": {"C": 0.0, "Te": -0.45}, "in_equilibrium_with": ["elemental C", "solid Bi₈Te₇ from the Materials Project"]}, "unpaired_electrons": {"-1": 1, "-2": 0}}, "bader_charges": {"method": "Bader's partition of r²SCAN+rVV10's density in our DFT code, on VASP's structures and spins, in units of e. They are usually much smaller than formal charges.", "by_the_cell's_charge": {"+3": {"guest": -1.1, "atom_that_it_replaces": -0.42, "nearest_neighbours": [{"element": "Bi", "count": 2, "mean_charge": 0.89, "in_the_perfect_crystal": 0.74}, {"element": "Te", "count": 1, "mean_charge": 0.5, "in_the_perfect_crystal": -0.42}]}, "−1": {"guest": -1.02, "atom_that_it_replaces": -0.42, "nearest_neighbours": [{"element": "Bi", "count": 3, "mean_charge": 0.86, "in_the_perfect_crystal": 0.74}]}, "−2": {"guest": -1.21, "atom_that_it_replaces": -0.42, "nearest_neighbours": [{"element": "Bi", "count": 3, "mean_charge": 0.85, "in_the_perfect_crystal": 0.74}]}}}, "second_code": {"method": "Our DFT code repeated the stable states in r²SCAN+rVV10 as single points on VASP's structures and spins, with its own PAW files and its own energies of the elements. It then searched each for a lower electronic state, with the spin free and the atoms held. The structures, the band edges, any change in a larger supercell and any hydrogen-like estimate are taken from the first calculation, so those aren't checked.", "levels_above_valence_band": {"(−1/−2)": {"VASP_eV": 0.43, "dft_eV": 0.4, "difference_as_percent_of_the_gap": -3.7}}, "formation_energy_from_the_elements_in_mid_gap": {"VASP_eV": 4.9, "dft_eV": 4.92, "difference_as_percent": 0.3}, "search_by_charge": {"+3": "It found no state more than 0.05 eV lower.", "−1": "It found no state more than 0.05 eV lower.", "−2": "It found no state more than 0.05 eV lower."}}, "g0w0": {"method": "Our DFT code ran G₀W₀ from r²SCAN, without spin–orbit coupling, on the host's own cell, with a k-mesh of 7×7×3, and on the defect's closed shells, with the supercell's 50 sites and one k-point. A closed shell's quasiparticle gives the level with the atoms held, and our own code corrects that for the cell's size, taking its charge as a point. VASP's energy of the relaxation that follows is added where an electron leaves, and subtracted where one arrives. A level that takes several electrons at once is the mean of its steps. These levels weren't converged in the cell's size or checked against measurements, and a d or f level can depend strongly on the functional from which G₀W₀ starts.", "host's_gap_eV": 0.81, "levels": {"(−1/−2)": {"r²SCAN+rVV10's_level_as_percent_of_HSE06's_gap": 51, "G₀W₀'s_level_above_its_valence_band_eV": 0.36, "as_percent_of_its_gap": 44, "steps": [{"from_charge": -2, "to_charge": -1, "G₀W₀'s_level_with_the_atoms_held_eV": 0.09, "r²SCAN+rVV10's_relaxation_energy_eV": 0.26, "change_in_a_larger_supercell_eV": 0.01}]}}}}, "HSE06": {"method": {"name": "HSE06 supercell at one k-point, with the atoms relaxed from where r²SCAN+rVV10 left them after a search in PBEsol, and corrected for its size, with r²SCAN+rVV10's changes of energy in a larger supercell of 95 atoms at four k-points", "program": "Our DFT code, after the semilocal runs in VASP 6.6.1, with our own scripts for the search, the relaxations and the size correction", "known_error": "As it's run here, against 18 measured levels of s and p elements on a site (13 in Si or Ge), this method was 0.08 eV off on average, or 9% of the gap (36% at worst), and mostly too high, where guessing mid-gap is 32% off. That passed our mark. For impurities of all sorts it missed our pass mark in Ge, since it lacked over a fifth of the levels and it often mistook the change from one guest to another: 30 levels were 24% of the gap off on average, and mostly too high. The tests of the method as it's run here weren't blind: the calculation, and our rules for which values count, were refined after results on those cases had been seen, though nothing was fitted to them."}, "values": {"host_band_gap_eV": 0.86, "stable_charges": null, "transition_levels": [{"charges": "+3/-1", "above_valence_band_eV": null, "below_conduction_band_eV": null}, {"charges": "-1/-2", "above_valence_band_eV": 0.38, "below_conduction_band_eV": 0.48}], "capture_of_a_carrier": {"check_of_the_relaxation_energy": {"method": "r²SCAN+rVV10 in VASP, on its own structures, corrected for each cell's size", "in_the_first_supercell_at_one_k_point_eV": 0.3, "in_95_atoms_with_four_k_points_eV": 0.3}, "charge_before": -1, "captures": "electron", "zero_phonon_line_eV": 0.48, "relaxation_energy_eV": 0.36, "mean_phonon_energy_meV": 14, "huang_rhys_factor": 26.1, "classical_barrier_to_nonradiative_capture_eV": 0.01, "emission_peak_if_radiative_eV": null, "emission_width_at_300_K_eV": null}}}, "DD-RSH-CAM": {"method": {"name": "DD-RSH-CAM supercell at one k-point, with the atoms relaxed from where r²SCAN+rVV10 left them after a search in PBEsol, and corrected for its size, with r²SCAN+rVV10's changes of energy in a larger supercell of 95 atoms at four k-points", "program": "Our DFT code, after the semilocal runs in VASP 6.6.1, with our own scripts for the search, the relaxations and the size correction", "known_error": "As it's run here, against 16 measured levels of s and p elements on a site (13 in Si or Ge), this method was 0.10 eV off on average, or 10% of the gap (42% at worst), and mostly too high, where guessing mid-gap is 31% off. That passed our mark. It gave no value for 2 more. For impurities of all sorts it missed our pass mark in Ge, since it lacked over a fifth of the levels and it often mistook the change from one guest to another: 30 levels were 23% of the gap off on average, and mostly too high. The tests of the method as it's run here weren't blind: the calculation, and our rules for which values count, were refined after results on those cases had been seen, though nothing was fitted to them."}, "values": {"host_band_gap_eV": 0.7, "stable_charges": [0, -1, -2], "further_charges_may_be_stable": true, "transition_levels": [{"charges": "0/-1", "above_valence_band_eV": null, "below_conduction_band_eV": null}, {"charges": "-1/-2", "above_valence_band_eV": 0.29, "below_conduction_band_eV": 0.41}], "capture_of_a_carrier": {"check_of_the_relaxation_energy": {"method": "r²SCAN+rVV10 in VASP, on its own structures, corrected for each cell's size", "in_the_first_supercell_at_one_k_point_eV": 0.3, "in_95_atoms_with_four_k_points_eV": 0.3}, "charge_before": -1, "captures": "electron", "zero_phonon_line_eV": 0.41, "relaxation_energy_eV": 0.34, "mean_phonon_energy_meV": 13, "huang_rhys_factor": 26.3, "classical_barrier_to_nonradiative_capture_eV": 0.0, "emission_peak_if_radiative_eV": null, "emission_width_at_300_K_eV": null}}}}, "formation_energy_from_the_elements_in_mid_gap": {"about": "The guest comes from its element at 0 K, and any atom that it replaces returns to its own, so no compound limits their chemical potentials. The Fermi level is in the middle of HSE06's gap, and each method has its own lowest charge there. The elements have r²SCAN's structures and magnetic orders in each method, but for weak moments and moves worth under 0.05 eV, and any change that r²SCAN found in a larger supercell is added in each. Unless it's noted otherwise, the r²SCAN and rev-vdW-DF2 values are VASP's, shifted by our DFT code's difference from it on single points in r²SCAN. The HSE06 value comes from the same code and supercells as its levels, with no dispersion forces. The rev-vdW-DF2 value comes from single points in VASP on r²SCAN's structures and spins, at each charge within 0.5 eV of the lowest in r²SCAN. HSE06's and rev-vdW-DF2's formation energies haven't been checked against measurements. The charge in mid-gap is −1 in r²SCAN+rVV10, −2 in rev-vdW-DF2.", "r²SCAN+rVV10": {"program": "VASP, shifted towards our DFT code", "charge": -1, "energy_eV": 4.92}, "HSE06": {"no_value": "It isn't settled in this method."}, "rev-vdW-DF2": {"program": "VASP, shifted towards our DFT code", "charge": -2, "energy_eV": 4.76}, "agreement": {"on_the_sign": "they agree", "spread_eV": 0.16, "spread_as_percent_of_the_mean_size": 3}}, "explaining_quantities": {"about": "These are for the first supercell, and the charges that came out stable, except those whose energy is only an estimate. Each functional relaxes from the last one's structure, and stops once it's predicted to gain under 8 meV more (16 in r²SCAN, after its first step), so distances may be a few hundredths of an Å off its own minimum, or still the last one's. One k-point can split bonds that should be equal, by as much as 6% for a soft centre in a narrow gap, and so a splitting of that size doesn't show a real distortion. A guest's move off its site may be false too. Orbitals are Kohn–Sham ones at the supercell's one k-point, which misses the band edges, and count from that functional's own valence-band top with no correction for the cell's charge, so they aren't transition levels. The nearest atoms needn't all be bonded.", "host_band_edges_on_r²SCAN+rVV10's_structure_with_the_mean_potentials_aligned": {"r²SCAN+rVV10": {"valence_band_top_eV": 0.0, "conduction_band_bottom_eV": 0.66}, "HSE06": {"valence_band_top_eV": -0.18, "conduction_band_bottom_eV": 0.66}}, "host_static_permittivity_in_r²SCAN_principal_values": [23.5, 102.9, 102.9], "r²SCAN+rVV10": {"moments_and_shares": "within VASP's atomic spheres", "nearest_atoms_of_the_replaced_atom_Å": {"Bi": [3.05, 3.08, 3.11], "Te": [3.76, 3.81]}, "by_charge": {"+3": {"is_settled": false, "nearest_atoms_Å": {"Te": [2.04, 3.73], "Bi": [2.45, 2.47, 2.54]}, "guest_off_its_site_Å": 4.61, "largest_move_of_a_host_atom_Å": 1.03, "the_cell's_moment_μB": 1, "moment_on_the_guest_μB": 0.06, "highest_filled_orbital": {"eV": 0.03, "percent_on_the_guest": 8}, "lowest_empty_orbital": {"eV": 0.35, "percent_on_the_guest": 9}}, "-1": {"is_settled": false, "nearest_atoms_Å": {"Bi": [2.33, 2.33, 2.34], "Te": [3.88, 3.89]}, "guest_off_its_site_Å": 0.93, "largest_move_of_a_host_atom_Å": 0.36, "the_cell's_moment_μB": 1, "moment_on_the_guest_μB": 0.41, "highest_filled_orbital": {"eV": -0.29, "percent_on_the_guest": 2}, "lowest_empty_orbital": {"eV": 0.6, "percent_on_the_guest": 26}}, "-2": {"is_settled": false, "nearest_atoms_Å": {"Bi": [2.26, 2.26, 2.27], "Te": [4.08, 4.08]}, "guest_off_its_site_Å": 0.71, "largest_move_of_a_host_atom_Å": 0.5, "the_cell's_moment_μB": 0, "highest_filled_orbital": {"eV": -0.09, "percent_on_the_guest": 22}, "lowest_empty_orbital": {"eV": 1.14, "percent_on_the_guest": 1}}}}, "HSE06": {"moments_and_shares": "Hirshfeld's and Voronoi's, in our DFT code", "nearest_atoms_of_the_replaced_atom_Å": {"Bi": [3.05, 3.07, 3.09]}, "by_charge": {"+3": {"is_settled": false, "nearest_atoms_Å": {"Te": [2.02], "Bi": [2.45, 2.46]}, "guest_off_its_site_Å": 4.61, "largest_move_of_a_host_atom_Å": 1.06, "the_cell's_moment_μB": 1, "moment_on_the_guest_μB": 0.11, "highest_filled_orbital": {"eV": 0.05, "percent_on_the_guest": 10}, "lowest_empty_orbital": {"eV": 0.65, "percent_on_the_guest": 9}}, "-1": {"is_settled": false, "nearest_atoms_Å": {"Bi": [2.32, 2.32, 2.34]}, "guest_off_its_site_Å": 0.94, "largest_move_of_a_host_atom_Å": 0.35, "the_cell's_moment_μB": 1, "moment_on_the_guest_μB": 0.7, "highest_filled_orbital": {"eV": -0.29, "percent_on_the_guest": 2}, "lowest_empty_orbital": {"eV": 0.92, "percent_on_the_guest": 38}}, "-2": {"is_settled": false, "nearest_atoms_Å": {"Bi": [2.25, 2.25, 2.25]}, "guest_off_its_site_Å": 0.71, "largest_move_of_a_host_atom_Å": 0.51, "the_cell's_moment_μB": 0, "highest_filled_orbital": {"eV": -0.13, "percent_on_the_guest": 22}, "lowest_empty_orbital": {"eV": 1.42, "percent_on_the_guest": 1}}}}, "DD-RSH-CAM": {"moments_and_shares": "Hirshfeld's and Voronoi's, in our DFT code", "nearest_atoms_of_the_replaced_atom_Å": {"Bi": [3.05, 3.08, 3.11], "Te": [3.76, 3.81]}, "by_charge": {"-1": {"nearest_atoms_Å": {"Bi": [2.33, 2.33, 2.34], "Te": [3.88, 3.89]}, "guest_off_its_site_Å": 0.94, "largest_move_of_a_host_atom_Å": 0.36, "the_cell's_moment_μB": 1, "moment_on_the_guest_μB": 0.69, "highest_filled_orbital": {"eV": -0.32, "percent_on_the_guest": 2}, "lowest_empty_orbital": {"eV": 0.73, "percent_on_the_guest": 37}}, "-2": {"nearest_atoms_Å": {"Bi": [2.26, 2.26, 2.26], "Te": [4.09, 4.09]}, "guest_off_its_site_Å": 0.7, "largest_move_of_a_host_atom_Å": 0.51, "the_cell's_moment_μB": 0, "highest_filled_orbital": {"eV": -0.15, "percent_on_the_guest": 22}, "lowest_empty_orbital": {"eV": 1.24, "percent_on_the_guest": 2}}}}}, "structure": {"host": {"relaxed_in": "r²SCAN+rVV10", "relaxed_by": "our DFT code", "cell": {"a": 4.395, "c": 31.38}, "sites": [["Bi", "6c", 0, 0, 0.3984], ["Te", "3a", 0, 0, 0], ["Te", "6c", 0, 0, 0.2137]], "starting_structure": "a measured one from the Crystallography Open Database"}, "defect_in_r²SCAN+rVV10": {"supercell_vectors_Å": [[-10.987, 3.806, 0.0], [-2.197, 6.344, -10.46], [-2.197, -8.881, -10.46]], "the_16_nearest_atoms_from_the_guest_by_charge_Å": {"+3, not settled": [["Te", -0.06, -0.1, -2.04], ["Bi", -1.91, -1.24, 0.89], ["Bi", -0.07, 2.33, 0.82], ["Bi", 2.05, -1.25, 0.82], ["Te", 2.11, 1.2, 2.84], ["Te", -0.13, -2.61, 2.81], ["Te", -2.3, 1.3, 2.89], ["Te", 2.05, 3.69, -1.04], ["Te", 2.02, -3.77, -1.0], ["Te", 4.29, -0.02, -0.96], ["Te", -2.27, -3.66, -1.02], ["Te", -2.3, 3.69, -0.99], ["Te", 2.16, 1.17, -3.88], ["Te", -0.18, -2.71, -3.95], ["Te", -2.43, 1.19, -3.97], ["Bi", -0.1, -0.05, 4.94]], "-1, not settled": [["Bi", 1.92, -1.11, 0.7], ["Bi", -1.93, -1.11, 0.71], ["Bi", -0.01, 2.22, 0.73], ["Te", -0.01, -2.58, 2.9], ["Te", 2.21, 1.26, 2.94], ["Te", -2.24, 1.28, 2.92], ["Te", -2.11, -3.73, -0.95], ["Te", -4.32, 0.06, -0.96], ["Te", -2.17, 3.75, -0.93], ["Te", 2.18, -3.75, -0.95], ["Te", 4.35, 0.05, -0.95], ["Te", 2.21, 3.75, -0.94], ["Te", 2.15, 1.18, -3.8], ["Te", 0.0, -2.53, -3.76], ["Te", -2.18, 1.17, -3.8], ["Bi", -0.02, -0.04, 4.96]], "-2, not settled": [["Bi", -0.01, 2.08, 0.88], ["Bi", 1.81, -1.05, 0.88], ["Bi", -1.82, -1.05, 0.85], ["Te", -0.02, -2.61, 3.13], ["Te", 2.24, 1.27, 3.17], ["Te", -2.26, 1.27, 3.17], ["Te", 2.14, 1.17, -3.56], ["Te", 0.01, -2.54, -3.53], ["Te", -2.18, 1.17, -3.58], ["Te", -2.09, -3.75, -0.76], ["Te", -4.32, 0.08, -0.75], ["Te", 4.34, 0.05, -0.7], ["Te", -2.2, 3.75, -0.71], ["Te", 2.23, 3.74, -0.7], ["Te", 2.19, -3.77, -0.74], ["Bi", -0.03, -0.05, 5.16]]}}}, "notes": {"on all the methods": ["Charges from +4 to −2 were calculated, in a supercell of 50 atoms whose images lie 11.6 Å apart. There, at one mean-value k-point, away from Γ, VASP relaxed 153 defect structures with PBEsol, and then, with r²SCAN+rVV10, the best at each charge that the defect held. A relaxation stops, often at its first step in the second functional, once it is predicted to gain under 4 meV more in the first or 8 meV in the second (16 after its first step), and that gain is counted. One that runs out of steps may have up to 50 meV left. The size correction (after Kumagai and Oba) uses a static permittivity of 23 to 103 by axis. Of the structures in PBEsol, 76 began from random distortions on the reported site, at charges of +4, +3, +2, +1, 0, −1 and −2, and 26 of these came to no usable end. Where PBEsol left other forms near the best there, the lowest few were relaxed in r²SCAN+rVV10 too. Last, 14 in PBEsol began from the best structure of a nearby charge. That stage found no clearly lower state that is counted. Each of two sites of Te had its own search through the charges. The numbers here are for the site Te2, on which the defect costs least in PBEsol at a charge of −2.", "The levels on the other site are only for information, and are from r²SCAN+rVV10's energies in the first supercell, counted from HSE06's valence-band top. On Te1 it costs 0.26 eV more in mid-gap, and has (0/−1) shallow, under 0.01 eV from the valence-band top by a hydrogen-like model; (−1/−2) shallow, under 0.01 eV from the valence-band top by a hydrogen-like model.", "Only the nearest neighbours are listed, so longer bonds may be left out.", "An element's sites are numbered in the order in which the structure lists them.", "Every value leaves out spin–orbit coupling, which in r²SCAN+rVV10 narrows the host's gap by 0.60 eV (88%).", "The host was relaxed with its symmetry kept. On a coarser k-mesh that both codes took, VASP's gap with the supercell's PAW files differs from our DFT code's in HSE06 by −0.060 eV (−7.1%), and in DD-RSH-CAM by −0.023 eV (−3.4%). The conduction-band bottom is set by our DFT code's gap, so depths below it from VASP's cells would change by as much against VASP's own.", "DD-RSH-CAM's share of exact exchange comes from the electronic permittivity in r²SCAN, and wasn't made self-consistent. Fitted to the screening in the random-phase approximation on r²SCAN's bands, its inverse range is 1.16 Å⁻¹.", "Spin–orbit coupling closes the host's gap in r²SCAN, or nearly does, and may invert its bands, so that gap's change may understate how far the edges move.", "The search can still miss a lower structure. In 91 settled defects of a random sample, twelve further random starting structures at each charge that they held lowered the least energy at some Fermi level by over 0.1 eV in 11, in r²SCAN's first supercell. The median of those falls was 0.4 eV (17% of the gap), and the largest 1.9 eV. Counting unstable charges too, 27 of 424 states fell by over 0.1 eV. This record's values include no such further random structures.", "To scale any error here, 0.1 eV is 12% of this crystal's gap in HSE06. The tests and other runs of ours that the methods' notes cite mostly used earlier builds of the programs."], "on r²SCAN+rVV10": ["Aligned by the mean electrostatic potential, HSE06's valence-band top lies 0.18 eV below r²SCAN+rVV10's, and its conduction-band bottom level with r²SCAN+rVV10's, whose gap is 0.66 eV with the supercell's settings. Unless it is said below, a deep level stays put while those edges move, so its depth changes by that edge's shift.", "With r²SCAN+rVV10, VASP also relaxed the states that are stable or nearly so in a larger supercell, of 95 atoms whose images lie 15.2 Å apart, and corrected them likewise. That changed their energies by +0.09 eV at +4, −0.23 eV at +2, +0.10 eV at +1, +0.12 eV at 0, −0.16 eV at −1, −0.18 eV at −1 with the hole trapped and −0.15 eV at −2. In that cell they and the perfect crystal were last relaxed with four k-points in place of one, which by itself changed their energies by up to 0.25 eV, except that a state with a trapped or a widely spread carrier kept one, and takes that change from a state without it. One more state was run in that cell, but at a charge of +3, a carrier that was held in the first cell didn't stay localised there by our test, which can be too strict, so its energy is less sure. The results include those changes, while the structures and the relaxation that follows a capture are the first cell's. Any other charge takes the change of the nearest one that was repeated without a trapped carrier. Counting from the valence-band top, the first cell alone gave (+3/−1) unsettled at 0.09 eV; (−1/−2) at 0.42 eV. A still larger cell might move the formation energy by up to as much again, either way.", "The level (0/−1) isn't given: a further hole may well be held like the one before it, but this method can't show how deeply.", "At a charge of −2, it has 3 Bi at 2.26 Å, where Te had 3 Bi at 3.06 Å, and lies 0.7 Å off the site. At a charge of −1, with one unpaired electron and 59% of the atoms' spin on one C, it has 3 Bi at 2.33 Å, where Te had 3 Bi at 3.06 Å, and lies 0.9 Å off the site. At a charge of +3, with one unpaired electron and 33% of the atoms' spin on one Te, it has 1 Te at 2.04 Å and 2 Bi at 2.46 Å, where Te had 3 Bi at 3.06 Å (of which 2 Bi are now 5.34 to 6.65 Å away), and lies 4.6 Å off the site, and one Te atom has moved 1.0 Å off its site, and two Te have formed a bond of 3.15 Å.", "At a charge of 0 it or the atoms near it can rearrange, but the best such structure that was found misses being stable by 0.52 eV where it comes nearest: it has 1 Te at 2.17 Å and 2 Bi at 2.28 to 2.32 Å, where Te had 3 Bi at 3.06 Å (of which 1 Bi is now 3.98 Å away), and lies 0.8 Å off the site, and one Te atom has moved 1.1 Å towards the defect's site.", "At a charge of −2 the defect can capture a hole from the valence-band top, which frees 0.43 eV. The atoms then move, by 4.1 amu^½ Å in mass-weighted distance, and give 0.26 eV to phonons, so the emission peaks at 0.17 eV. Of that relaxation, 0.05 eV is the correction for the cell's size, mostly for the ions' polarisation beyond it. The motion and its forces are only those within the cell. By the forces that set off that motion, the phonons' mean energy is 15 meV, and so the Huang–Rhys factor is 18. That makes the band 0.15 eV wide at half its height in the cold, and 0.28 eV at 300 K. The two states' parabolas cross 0.03 eV up, which is the classical barrier to capture without light. Any error in HSE06's gap passes into these energies. Stiff modes rule the phonons' mean energy, so the Huang–Rhys factor is a lower bound. By these energies so much of what the capture frees goes to phonons that it would hardly give light, so its peak and width are only for information. In our tests of an earlier version of this method in GaN, emission peaks were 0.15 to 0.9 eV too low, or 4 to 26% of its gap.", "These further numbers aren't settled. By r²SCAN+rVV10's own states, at +4, +3, +2, +1, 0, −1 and −2, (0/−1) lies 0.45 eV inside the valence band, and (+3/−1) lies 0.06 eV above the valence-band top.", "The energy at a charge of +3 turns on whether one of its orbitals shifts with a band edge from r²SCAN to HSE06, so neither that nor its levels are settled. Whether a charge more positive than 0 is stable isn't known, since that turns on an energy that this method can't give.", "These numbers aren't settled, and are only for information. The charges that came out stable are +3, −1 and −2. With the Fermi level at the valence-band top, the formation energy came out at 4.98 eV at a charge of +4, 4.64 eV at +3, 4.81 eV at +2, 4.99 eV at +1 and 4.89 eV or less at 0. A bound isn't a run's energy, but that of the next charge with a weakly bound carrier added. Counted from the valence-band top, the runs put the level (+3/−1) at 0.06 eV.", "The chemical potentials rest on energies at 0 K in r²SCAN+rVV10, by our DFT code, of the elements, the host and any competing phases, each relaxed within its symmetry and searched for lower magnetic states in small cells. Those phases were picked from lists of known and predicted crystals by earlier calculations and learned potentials' estimates, so one may have been missed. Unmeasured cells that seem to be only the host with a little of the guest weren't counted.", "The potentials depend on a compound of which our lists have no measured structure. If it isn't really so stable, the defect would usually cost less.", "At a charge of +3 it has moved so far that it is really an interstitial beside a vacancy."], "on HSE06": ["Our DFT code then relaxed the perfect cell and nine of the defect's structures in HSE06, on the same lattice but without dispersion forces. The perfect cell's atoms moved by up to 0.03 Å, which gained 0.03 eV, and the defect's structures were given the same moves beforehand. The valence-band top and the gap of 0.86 eV are HSE06's by our DFT code for the crystal's own cell, whose atoms were relaxed likewise, but on a k-mesh and with its symmetry kept. That widened the gap by 0.02 eV.", "At each structure's end our DFT code searched for a lower electronic state, with the net spin free. The atoms were held in that search, so it can miss a state that is lower only once they have moved. For the states that count it found none more than 0.03 eV lower.", "With r²SCAN+rVV10, VASP also relaxed the states that are stable or nearly so in a larger supercell, of 95 atoms whose images lie 15.2 Å apart, and corrected them likewise. That changed their energies by +0.09 eV at +4, −0.23 eV at +2, +0.10 eV at +1, +0.12 eV at 0, −0.16 eV at −1 and −0.15 eV at −2. In that cell they and the perfect crystal were last relaxed with four k-points in place of one, which by itself changed their energies by up to 0.25 eV, except that a state with a trapped or a widely spread carrier kept one, and takes that change from a state without it. One more state was run in that cell, but at a charge of +3, a carrier that was held in the first cell didn't stay localised there by our test, which can be too strict, so its energy is less sure. HSE06 wasn't run in that cell, and its energies at those charges are given the same changes. Any other charge takes the change of the nearest one that was repeated without a trapped carrier. Where its own hole is spread and not trapped, that state takes the change of the one without it.", "As the Fermi level rises through the gap, the defect's charge seems to go from +3 to −1, then −2. (+3/−1) isn't settled: at a charge of 0, a further hole may well be held like the one before it, but this method can't show by how much. Whatever that state's energy, the charges +1 and −1 cross 0.06 eV above the valence-band top and 0.81 eV below the conduction-band bottom, so the acceptor level is at least that deep. The charge of +3 may not be stable at all, since the state at a charge of 0 may lie lower. (−1/−2) lies 0.38 eV above the valence-band top and 0.48 eV below the conduction-band bottom.", "Counting from the valence-band top, the study from r²SCAN+rVV10's energies, in HSE06's gap of 0.84 eV on r²SCAN's structure, has (+3/−1) unsettled at 0.06 eV; (−1/−2) at 0.43 eV. Not all of that study's levels are settled.", "At a charge of −2, it has 3 Bi at 2.25 Å, where Te had 3 Bi at 3.05 Å, and lies 0.7 Å off the site. At a charge of −1, with one unpaired electron and 68% of the atoms' spin on one C, it has 3 Bi at 2.33 Å, where Te had 3 Bi at 3.05 Å, and lies 0.9 Å off the site. At a charge of +3, with one unpaired electron and 35% of the atoms' spin on one Te, it has 1 Te at 2.02 Å and 2 Bi at 2.46 Å, where Te had 3 Bi at 3.05 Å (of which 2 Bi are now 5.37 to 6.65 Å away), and lies 4.6 Å off the site, and one Te atom has moved 1.1 Å off its site, and two Te have formed a bond of 3.12 Å.", "At a charge of 0 it can rearrange, but the best such structure that was found misses being stable by 0.41 eV where it comes nearest: it has 1 Te at 2.17 Å and 2 Bi at 2.26 to 2.30 Å, where Te had 3 Bi at 3.05 Å (of which 1 Bi is now 4.03 Å away), and lies 0.8 Å off the site, and one Te atom has moved 1.1 Å towards the defect's site.", "The defect's own relaxation in HSE06 gained 0.06 eV at +4, 0.04 eV at +3, 0.03 eV at +2, 0.05 eV at +1, 0.05 eV at 0, 0.01 eV at −1 and 0.01 eV at −2.", "At a charge of −1 the defect can capture an electron from the conduction-band bottom, which frees 0.48 eV. The atoms then move, by 4.3 amu^½ Å in mass-weighted distance, and give 0.36 eV to phonons, so the emission peaks at 0.12 eV. Of that relaxation, 0.05 eV is the correction for the cell's size, mostly for the ions' polarisation beyond it. The motion and its forces are only those within the cell. By the forces that set off that motion, the phonons' mean energy is 14 meV, and so the Huang–Rhys factor is 26. That makes the band 0.17 eV wide at half its height in the cold, and 0.33 eV at 300 K. The two states' parabolas cross 0.01 eV up, which is the classical barrier to capture without light. Any error in HSE06's gap passes into these energies. Stiff modes rule the phonons' mean energy, so the Huang–Rhys factor is a lower bound. By these energies so much of what the capture frees goes to phonons that it would hardly give light, so its peak and width are only for information. This hybrid's light, as it's calculated here, wasn't checked against measurement.", "These further numbers aren't settled. By HSE06's own states, at +4, +3, +2, +1, 0, −1 and −2, (0/−1) lies 0.28 eV inside the valence band, and (+3/−1) lies 0.13 eV above the valence-band top.", "The search can miss holes that are trapped on separate anions, and the hybrid was given a further start for them only where its notes say so, on one choice of atoms. So a state with several holes may lie lower than any here, by some tenths of an eV or more, which would move or add levels on the valence band's side.", "At a charge of +3 it has moved so far that it is really an interstitial beside a vacancy."], "on DD-RSH-CAM": ["Our DFT code then relaxed the perfect cell and nine of the defect's structures in DD-RSH-CAM, on the same lattice but without dispersion forces. The perfect cell's atoms hardly moved. The valence-band top and the gap of 0.70 eV are DD-RSH-CAM's by our DFT code for the crystal's own cell, whose atoms were relaxed likewise, but on a k-mesh and with its symmetry kept. That hardly changed the gap. DD-RSH-CAM's share of exact exchange falls from 100% at short range to 4% at long range, which is the inverse of the crystal's electronic permittivity, and is half way between at 0.4 Å.", "At each structure's end our DFT code searched for a lower electronic state, with the net spin free. The atoms were held in that search, so it can miss a state that is lower only once they have moved. For the states that count it found none more than 0.03 eV lower.", "With r²SCAN+rVV10, VASP also relaxed the states that are stable or nearly so in a larger supercell, of 95 atoms whose images lie 15.2 Å apart, and corrected them likewise. That changed their energies by +0.09 eV at +4, −0.23 eV at +2, +0.10 eV at +1, +0.12 eV at 0, −0.16 eV at −1 and −0.15 eV at −2. In that cell they and the perfect crystal were last relaxed with four k-points in place of one, which by itself changed their energies by up to 0.25 eV, except that a state with a trapped or a widely spread carrier kept one, and takes that change from a state without it. One more state was run in that cell, but at a charge of +3, a carrier that was held in the first cell didn't stay localised there by our test, which can be too strict, so its energy is less sure. DD-RSH-CAM wasn't run in that cell, and its energies at those charges are given the same changes. Any other charge takes the change of the nearest one that was repeated without a trapped carrier. Where its own hole is spread and not trapped, that state takes the change of the one without it.", "As the Fermi level rises through the gap, the defect's charge goes from 0 to −1, then −2. (0/−1) isn't settled: at a charge of 0, a further hole may well be held like the one before it, but this method can't show by how much. (−1/−2) lies 0.29 eV above the valence-band top and 0.41 eV below the conduction-band bottom. It isn't known whether the defect can turn positive.", "Counting from the valence-band top, the study from r²SCAN+rVV10's energies, in HSE06's gap of 0.8 eV, has (+3/−1) unsettled at 0.06 eV; (−1/−2) at 0.43 eV. That puts (−1/−2) 0.41 eV below HSE06's conduction-band bottom. Not all of that study's levels are settled.", "At a charge of −2, it has 3 Bi at 2.26 Å, where Te had 3 Bi at 3.06 Å, and lies 0.7 Å off the site. At a charge of −1, with one unpaired electron and 67% of the atoms' spin on one C, it has 3 Bi at 2.33 Å, where Te had 3 Bi at 3.06 Å, and lies 0.9 Å off the site.", "At a charge of +4 it can rearrange, but the best such structure that was found misses being stable by 0.12 eV where it comes nearest: it has 1 Te at 2.01 Å and 1 Bi at 2.51 Å, where Te had 3 Bi at 3.06 Å (of which 2 Bi are now 5.36 to 6.67 Å away), and lies 4.6 Å off the site, and one Te atom has moved 1.1 Å off its site, and two Te have formed a bond of 3.14 Å.", "The defect's own relaxation in DD-RSH-CAM gained 0.02 eV at +4, 0.02 eV at +3, 0.02 eV at +2, 0.01 eV at +1, 0.02 eV at 0, 0.01 eV at −1 and 0.01 eV at −2.", "At a charge of −1 the defect can capture an electron from the conduction-band bottom, which frees 0.41 eV. The atoms then move, by 4.3 amu^½ Å in mass-weighted distance, and give 0.34 eV to phonons, so the emission peaks at 0.07 eV. Of that relaxation, 0.05 eV is the correction for the cell's size, mostly for the ions' polarisation beyond it. The motion and its forces are only those within the cell. By the forces that set off that motion, the phonons' mean energy is 13 meV, and so the Huang–Rhys factor is 26. That makes the band 0.16 eV wide at half its height in the cold, and 0.31 eV at 300 K. The two states' parabolas cross 0.00 eV up, which is the classical barrier to capture without light. Any error in DD-RSH-CAM's gap passes into these energies. Stiff modes rule the phonons' mean energy, so the Huang–Rhys factor is a lower bound. By these energies so much of what the capture frees goes to phonons that it would hardly give light, so its peak and width are only for information. This hybrid's light, as it's calculated here, wasn't checked against measurement.", "These further numbers aren't settled. By DD-RSH-CAM's own states, at +4, +3, +2, +1, 0, −1 and −2, (0/−1) lies 0.44 eV inside the valence band."]}, "run_times": ["HSE06 single point, with a search for lower states, in our DFT code, 2 runs (50 atoms): 334 to 686 s each on 8 vCPUs (Intel Xeon).", "HSE06 relaxation, with a search for lower states, in our DFT code, 10 runs (50 atoms): 811 to 2,481 s each on 8 vCPUs (Intel Xeon).", "HSE06 band edges of the host in our DFT code (5 atoms): 69 s on 16 vCPUs (Intel Xeon).", "HSE06 relaxation of the host's own cell in our DFT code (5 atoms): 56 s on 8 vCPUs (Intel Xeon).", "HSE06 band edges of the host in our DFT code (5 atoms): 27 s on 8 vCPUs (Intel Xeon).", "DD-RSH-CAM single point, with a search for lower states, in our DFT code, 2 runs (50 atoms): 478 to 748 s each on 8 vCPUs (Intel Xeon).", "DD-RSH-CAM relaxation, with a search for lower states, in our DFT code, 10 runs (50 atoms): 391 to 2,819 s each on 8 vCPUs (Intel Xeon).", "DD-RSH-CAM band edges of the host in our DFT code (5 atoms): 81 s on 16 vCPUs (Intel Xeon).", "DD-RSH-CAM relaxation of the host's own cell in our DFT code (5 atoms): 15 s on 8 vCPUs (AMD EPYC).", "HSE06 single point of a reference in our DFT code, 2 runs (3 to 4 atoms): 16 to 32 s each on 8 vCPUs (AMD EPYC).", "r²SCAN+rVV10 single point, with a search for lower states, in our DFT code, 4 runs (50 atoms): 57 to 185 s each on 8 vCPUs (AMD EPYC, Intel Xeon).", "r²SCAN+rVV10 single point of a reference in our DFT code, 2 runs (3 to 4 atoms): 4 to 12 s each on 8 vCPUs (AMD EPYC).", "G₀W₀ of the host in our DFT code (5 atoms): 56 s on 16 vCPUs (Intel Xeon).", "G₀W₀ of a doped supercell in our DFT code (50 atoms): 136 s on 16 vCPUs (Intel Xeon)."]}